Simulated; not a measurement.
{"material": "amorphous B₀.₆Sm₀.₄O₁.₅ on monolayer WSe₂", "family": "amorphous insulators on monolayer channels", "design": {"channel": "WSe2", "host": "B", "guest": "Sm", "share": 0.4, "nitrogen": 0}, "what": "one cell of amorphous B₀.₆Sm₀.₄O₁.₅", "formula": "Sm18B28O69", "method": "Quenched from the melt with the learned potential PET-MAD, which also gave the vibrations, and relaxed with its cell in r²SCAN (our DFT code). The gap with vibrations is from one snapshot, so its difference from the gap at rest is noisy. A gap is at Γ. It passes over one filled level for every 20 anions, and up to as many empty ones that are spread over fewer than ten atoms. The optical permittivity is from r²SCAN in VASP.", "check_against_measurements": {"summary": "This method failed its check, against 20 barriers for holes by photoemission on MoS₂ and WS₂ of one or more layers. A change of insulator was 1.31 eV off (root mean square), where 0.5 was allowed and predicting no change gives 1.28. The values were 1.0 eV off, and the worst, one each of TiO₂ and ZnO, 2.5 eV. Three changes of channel on silica were 0.95 eV off, against 0.57. Six conduction edges by internal photoemission were from 0.4 eV too low to 1.4 eV too high. These figures are from before hydrogen was tethered to the anions in the melt. The channel's gap, which the barrier for electrons subtracts, is unchecked, as are the density, the permittivity and the bonds.", "properties": {}}, "known_limit": "Where our DFT code holds a lanthanide's 4f shell in the core, it uses pslibrary's PAW files with an added f projector. That projector was set by agreement with VASP, so a repeat in VASP isn't wholly independent.", "caveats": ["The learned potential treated Sm as Y. DFT has Sm with its 4f shell in the core, so the edges leave out any 4f levels.", "By our own rule, a cell is partly crystallised if its cations' strongest Bragg peak is over half a perfect crystal's. Glassy ones have 0.15 to 0.4 of it, and some lie between.", "The hybrid's gaps of these glasses can miss those of real films by about 2 eV either way. Silica's is 9.9 eV against a measured 8.9 (Afanas'ev and Stesmans, 2000)."], "quench_ps": 14.7, "partly_crystallised": false, "density_g_cm3": 4.451, "optical_permittivity_zz": 2.932, "gap_ev": {"r2scan": 4.944, "hse06": 6.035, "dielectric_dependent_pbe0": 7.638, "dielectric_dependent_pbe0_with_vibrations": 7.249}, "cations": {"B": {"anions_around": 3.0, "median_bond_angstrom": 1.375}, "Sm": {"anions_around": 7.389, "median_bond_angstrom": 2.41}}, "largest_force_left_ev_angstrom": 0.04, "structure_from_learned_potential": {"lattice_angstrom": [[11.381, 0.0, 0.0], [0.0, 11.381, 0.0], [0.0, 0.0, 11.381]], "sites_fractional": [["O", 0.7374, 0.8382, 0.0741], ["O", 0.8952, 0.9471, 0.9339], ["O", 0.8817, 0.5025, 0.5968], ["O", 0.3794, 0.3867, 0.3529], ["B", 0.3182, 0.4379, 0.4449], ["O", 0.1849, 0.3831, 0.0704], ["O", 0.874, 0.8806, 0.336], ["B", 0.5749, 0.1031, 0.1626], ["Sm", 0.6822, 0.4756, 0.5218], ["B", 0.1619, 0.993, 0.5094], ["O", 0.9692, 0.7972, 0.5018], ["B", 0.4137, 0.1699, 0.8384], ["B", 0.1306, 0.891, 0.7154], ["O", 0.3799, 0.0847, 0.7535], ["B", 0.5739, 0.3042, 0.6824], ["O", 0.8029, 0.372, 0.1607], ["B", 0.8814, 0.5581, 0.3061], ["Sm", 0.6695, 0.5262, 0.2016], ["B", 0.9631, 0.9841, 0.8433], ["B", 0.882, 0.7298, 0.7672], ["O", 0.8322, 0.7162, 0.8729], ["O", 0.6511, 0.3625, 0.7562], ["O", 0.1286, 0.2767, 0.2485], ["O", 0.3773, 0.2828, 0.8387], ["B", 0.2883, 0.9109, 0.3484], ["Sm", 0.5492, 0.033, 0.5592], ["O", 0.0701, 0.5196, 0.9631], ["O", 0.8414, 0.491, 0.8052], ["O", 0.484, 0.4533, 0.1846], ["O", 0.5626, 0.4882, 0.3693], ["O", 0.9725, 0.4855, 0.3364], ["B", 0.0578, 0.7476, 0.432], ["O", 0.6978, 0.9713, 0.6936], ["Sm", 0.0621, 0.4864, 0.5142], ["Sm", 0.276, 0.1975, 0.3566], ["O", 0.9508, 0.173, 0.1024], ["Sm", 0.6624, 0.5356, 0.8643], ["B", 0.3852, 0.5727, 0.8918], ["O", 0.3384, 0.6756, 0.9338], ["O", 0.2537, 0.909, 0.9672], ["O", 0.4742, 0.5082, 0.9361], ["O", 0.3415, 0.5399, 0.4988], ["O", 0.8428, 0.826, 0.7042], ["O", 0.7852, 0.325, 0.4525], ["B", 0.7787, 0.9037, 0.6387], ["Sm", 0.7489, 0.1893, 0.7956], ["O", 0.2263, 0.9048, 0.4587], ["O", 0.9427, 0.0875, 0.7869], ["O", 0.8231, 0.1265, 0.2975], ["O", 0.453, 0.7453, 0.6603], ["Sm", 0.5012, 0.8839, 0.2656], ["Sm", 0.3138, 0.3869, 0.6792], ["B", 0.713, 0.1004, 0.3343], ["Sm", 0.3884, 0.8287, 0.8366], ["O", 0.654, 0.1145, 0.4328], ["Sm", 0.1486, 0.6094, 0.8163], ["O", 0.8187, 0.2706, 0.9749], ["O", 0.9608, 0.6489, 0.7242], ["O", 0.02, 0.3165, 0.9618], ["O", 0.3252, 0.8029, 0.3124], ["B", 0.3203, 0.1333, 0.6542], ["B", 0.9684, 0.8449, 0.2667], ["O", 0.6211, 0.6078, 0.657], ["B", 0.5515, 0.0383, 0.9692], ["O", 0.5238, 0.9358, 0.9051], ["O", 0.658, 0.3978, 0.015], ["O", 0.6824, 0.0595, 0.9582], ["O", 0.1329, 0.4669, 0.6899], ["O", 0.0528, 0.9065, 0.8056], ["O", 0.5029, 0.3635, 0.6071], ["O", 0.2127, 0.8052, 0.7162], ["O", 0.0582, 0.7801, 0.3147], ["O", 0.5168, 0.0197, 0.0953], ["B", 0.8665, 0.2877, 0.5285], ["B", 0.6739, 0.74, 0.1045], ["B", 0.0898, 0.4097, 0.9992], ["Sm", 0.9313, 0.2907, 0.2886], ["O", 0.3289, 0.5375, 0.7898], ["O", 0.1351, 0.6723, 0.4787], ["B", 0.1746, 0.8336, 0.9794], ["Sm", 0.8278, 0.0194, 0.1149], ["O", 0.986, 0.2919, 0.4909], ["B", 0.757, 0.345, 0.0534], ["O", 0.4892, 0.1446, 0.9293], ["B", 0.5522, 0.692, 0.7048], ["O", 0.3261, 0.0123, 0.3022], ["O", 0.2302, 0.3647, 0.484], ["O", 0.9651, 0.8765, 0.1539], ["B", 0.8796, 0.8605, 0.4538], ["Sm", 0.9181, 0.7137, 0.0471], ["O", 0.778, 0.5625, 0.3684], ["B", 0.4759, 0.4433, 0.3018], ["O", 0.8534, 0.2341, 0.6356], ["O", 0.1205, 0.9752, 0.6247], ["Sm", 0.0426, 0.168, 0.6347], ["O", 0.3652, 0.1152, 0.5455], ["O", 0.497, 0.8777, 0.4533], ["O", 0.314, 0.2503, 0.1618], ["O", 0.6015, 0.7317, 0.1991], ["Sm", 0.338, 0.7328, 0.5036], ["O", 0.1001, 0.7506, 0.9811], ["O", 0.6494, 0.0367, 0.2414], ["O", 0.579, 0.7257, 0.8201], ["B", 0.9373, 0.2501, 0.0151], ["B", 0.8912, 0.5346, 0.7111], ["B", 0.2059, 0.3006, 0.1575], ["O", 0.7941, 0.9123, 0.5202], ["O", 0.1281, 0.0935, 0.4598], ["O", 0.5716, 0.2171, 0.1575], ["Sm", 0.7055, 0.8754, 0.8766], ["O", 0.2251, 0.203, 0.6754], ["O", 0.5875, 0.1836, 0.6857], ["O", 0.6981, 0.6394, 0.041], ["O", 0.8797, 0.6178, 0.2009], ["Sm", 0.4585, 0.3278, 0.0354]]}, "structure_after_r2scan": {"lattice_angstrom": [[11.474, 0.133, 0.36], [0.133, 11.352, -0.059], [0.36, -0.059, 11.792]], "sites_fractional": [["O", 0.7471, 0.845, 0.0846], ["O", 0.9063, 0.9614, 0.9237], ["O", 0.8653, 0.4914, 0.5896], ["O", 0.3475, 0.4421, 0.3344], ["B", 0.3181, 0.4428, 0.4513], ["O", 0.0858, 0.4102, 0.1226], ["O", 0.8653, 0.8727, 0.3484], ["B", 0.5451, 0.1176, 0.1776], ["Sm", 0.6642, 0.4617, 0.5154], ["B", 0.1739, 0.0056, 0.5028], ["O", 0.9654, 0.781, 0.496], ["B", 0.4205, 0.1725, 0.8671], ["B", 0.1352, 0.8981, 0.6931], ["O", 0.3736, 0.0762, 0.8158], ["B", 0.5778, 0.2808, 0.6824], ["O", 0.7902, 0.3636, 0.1509], ["B", 0.8699, 0.5606, 0.3094], ["Sm", 0.6677, 0.5292, 0.1978], ["B", 0.9801, 0.9969, 0.8361], ["B", 0.9127, 0.7102, 0.7562], ["O", 0.9285, 0.7285, 0.8648], ["O", 0.6479, 0.3414, 0.7552], ["O", 0.1212, 0.2755, 0.2666], ["O", 0.3849, 0.2844, 0.8518], ["B", 0.2941, 0.9128, 0.3416], ["Sm", 0.5779, 0.9896, 0.5637], ["O", 0.0512, 0.5496, 0.979], ["O", 0.8298, 0.5167, 0.7939], ["O", 0.4758, 0.4809, 0.1767], ["O", 0.5464, 0.4874, 0.3597], ["O", 0.9632, 0.498, 0.3443], ["B", 0.0609, 0.7447, 0.4208], ["O", 0.7288, 0.9615, 0.7112], ["Sm", 0.0579, 0.4874, 0.5132], ["Sm", 0.2953, 0.2137, 0.3214], ["O", 0.9637, 0.1889, 0.0857], ["Sm", 0.6445, 0.5254, 0.8548], ["B", 0.358, 0.5739, 0.8778], ["O", 0.3297, 0.6923, 0.8859], ["O", 0.2779, 0.9239, 0.9825], ["O", 0.4498, 0.5192, 0.9242], ["O", 0.3306, 0.5333, 0.5249], ["O", 0.8287, 0.7786, 0.7056], ["O", 0.7832, 0.3102, 0.4545], ["B", 0.7866, 0.8745, 0.651], ["Sm", 0.7566, 0.17, 0.7903], ["O", 0.2238, 0.9093, 0.4447], ["O", 0.9658, 0.1034, 0.7874], ["O", 0.8226, 0.1259, 0.2904], ["O", 0.4749, 0.7572, 0.6515], ["Sm", 0.5124, 0.8836, 0.259], ["Sm", 0.3149, 0.3686, 0.6822], ["B", 0.7107, 0.1043, 0.3268], ["Sm", 0.4041, 0.8638, 0.8189], ["O", 0.6556, 0.0937, 0.4276], ["Sm", 0.1374, 0.6521, 0.8292], ["O", 0.8196, 0.2691, 0.9687], ["O", 0.9788, 0.6238, 0.6933], ["O", 0.0073, 0.3476, 0.9526], ["O", 0.3357, 0.8043, 0.3079], ["B", 0.339, 0.0842, 0.7022], ["B", 0.9631, 0.8503, 0.2737], ["O", 0.6035, 0.5854, 0.6645], ["B", 0.5629, 0.0424, 0.9809], ["O", 0.5397, 0.9373, 0.9197], ["O", 0.6505, 0.3936, 0.0144], ["O", 0.6902, 0.0577, 0.9677], ["O", 0.1152, 0.3895, 0.6664], ["O", 0.069, 0.9141, 0.7943], ["O", 0.5129, 0.3415, 0.6078], ["O", 0.2112, 0.8042, 0.6844], ["O", 0.057, 0.7863, 0.3106], ["O", 0.5152, 0.0318, 0.101], ["B", 0.8683, 0.2769, 0.5237], ["B", 0.6859, 0.7426, 0.0933], ["B", 0.0519, 0.4377, 0.0154], ["Sm", 0.9241, 0.2993, 0.2867], ["O", 0.2791, 0.5121, 0.8164], ["O", 0.1415, 0.6713, 0.4586], ["B", 0.1999, 0.8507, 0.9983], ["Sm", 0.8337, 0.036, 0.1039], ["O", 0.9841, 0.2923, 0.4797], ["B", 0.7511, 0.3414, 0.0461], ["O", 0.5065, 0.1555, 0.9424], ["B", 0.5575, 0.6907, 0.7019], ["O", 0.3373, 0.0136, 0.2978], ["O", 0.2655, 0.3408, 0.4831], ["O", 0.9603, 0.8864, 0.1663], ["B", 0.8721, 0.8411, 0.4582], ["Sm", 0.9363, 0.7141, 0.0577], ["O", 0.7616, 0.5577, 0.366], ["B", 0.4569, 0.4717, 0.2903], ["O", 0.857, 0.2225, 0.6262], ["O", 0.1183, 0.9819, 0.6098], ["Sm", 0.0676, 0.2015, 0.6342], ["O", 0.3836, 0.991, 0.6389], ["O", 0.5078, 0.8611, 0.441], ["O", 0.2715, 0.3032, 0.1295], ["O", 0.6047, 0.7232, 0.179], ["Sm", 0.3405, 0.744, 0.5084], ["O", 0.1229, 0.7723, 0.0001], ["O", 0.6442, 0.0724, 0.2302], ["O", 0.5902, 0.731, 0.8074], ["B", 0.9391, 0.2634, 0.004], ["B", 0.8835, 0.5307, 0.6937], ["B", 0.1607, 0.3286, 0.1674], ["O", 0.7822, 0.8782, 0.5346], ["O", 0.1669, 0.1135, 0.463], ["O", 0.4879, 0.2182, 0.2039], ["Sm", 0.7231, 0.8597, 0.889], ["O", 0.2676, 0.1724, 0.6738], ["O", 0.5873, 0.1596, 0.6858], ["O", 0.7178, 0.6569, 0.0126], ["O", 0.8687, 0.6132, 0.204], ["Sm", 0.4428, 0.345, 0.0361]]}, "run_times": ["r²SCAN and HSE06 on the channel in our DFT code, 2 runs (3 to 12 atoms): 24 to 45 s each on 16 vCPUs (AMD EPYC, Intel Xeon).", "melt, quench and vibrations of the glass with PET-MAD, 6 runs (115 atoms): 2,542 to 2,805 s each on 4 vCPUs (AMD EPYC).", "r²SCAN relaxation of the glass in our DFT code, 6 runs (115 atoms): 253 to 701 s each on 16 vCPUs (AMD EPYC, Intel Xeon).", "levels of the glass in our DFT code, once with HSE06 and twice with dielectric-dependent PBE0, 6 runs (115 atoms): 222 to 507 s each on 16 vCPUs (AMD EPYC, Intel Xeon).", "melt and quench of the film with PET-MAD, 16 runs (147 atoms): 1,626 to 2,981 s each on 4 vCPUs (AMD EPYC).", "relaxation of the sheet on the film with PET-MAD and D3, 16 runs (183 atoms): 457 to 768 s each on 4 vCPUs (AMD EPYC).", "r²SCAN+rVV10 relaxation of the stack in our DFT code, 16 runs (183 atoms): 88 to 187 s each on 16 vCPUs (AMD EPYC, Intel Xeon)."]}